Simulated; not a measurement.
{"formula": "HfPtGa6", "space_group": "R-3m", "property": "optical response and colour of a metal", "method": {"name": "r²SCAN", "program": "dft", "known_error": "In our tests on 21 metals, its reflectance near 633 nm missed the measured one by 4 percentage points in the median, but by 19 to 28 in copper, TiN and AuAl₂, and in an earlier test by 38 in VN."}, "notes": ["The spectrum is that of independent particles, without local fields or spin–orbit coupling. The free electrons' damping isn't calculated, but taken as 0.1 eV. The transitions between bands are smeared by 0.1 eV, and their lifetimes, which would smooth peaks and dips, are left out.", "A reflectance is a flat surface's at normal incidence, and the colour is that of its mirror reflection in daylight. They and ε are means over polarisations. The film is free-standing and has that mean ε, and the sunlight is AM1.5G. The sphere is far smaller than the wavelength, and a value for a range is a mean over photon energy.", "The lowest plasmon is taken as the first energy at which ε₁ rises through zero with an ε₂ under 2, or under 5 if that zero is sharp. The strongest peak of energy loss can lie far higher. Over 8 eV ε₁ often grazes zero, so the plasmon can be many eV wide, and another zero could have counted. Its energy hasn't been tested against measurement."], "structure": {"cell": {"a": 8.663, "c": 6.757}, "sites": [["Hf", "3a", 0, 0, 0], ["Pt", "3b", 0, 0, 0.5], ["Ga", "18h", 0.1487, 0.8513, 0.65]], "relaxed_in": "r²SCAN", "starting_structure": "a calculated one from the Alexandria database"}, "values": {"unscreened_plasma_energy_of_free_electrons_eV": 4.72, "least_unscreened_plasma_energy_over_polarisations_eV": 4.16, "polarisation_of_plasmon_and_onset": "across c", "lowest_plasmon_eV": 14.8, "interband_onset_eV": null, "reflectance_percent": {"450 nm": 62, "550 nm": 57, "633 nm": 56, "650 nm": 55}, "permittivity_at_633_nm": {"ε1": 9.0, "ε2": 29}, "interband_ε2": {"0.5 eV": 46, "0.75 eV": 41, "1 eV": 28, "1.25 eV": 21, "1.5 eV": 22, "2 eV": 30, "3 eV": 20, "5 eV": 7.9}, "colour_CIELAB": {"L*": 80, "a*": 0, "b*": -4, "C*": 4}, "sunlight_absorbed_by_an_opaque_piece_percent": 41, "daylight_through_a_10_nm_film_percent": 14, "width_of_hyperbolic_range_eV": 0.0, "absorption_of_a_small_sphere_in_water_um2_per_um3": {"400 to 700 nm": 9.6, "700 to 1350 nm": 5.1}, "mean_interband_ε2_from_800_to_2500_nm": 30}, "ground_state": {"method": "r²SCAN", "program": "dft", "energy_above_hull_meV_per_atom": 101, "magnetic_order": "none"}, "notes_on_the_results": {"notes": ["The free electrons' plasma energy is 4.72 eV (5.0 across c and 4.2 along c). The plasmon is given for light polarised across c, where the crystal conducts best. That polarisation's ε₁ first rises through zero at 1.25 eV, but with an ε₂ of 23 that is too damped to count as a plasmon. The lowest zero that is sharp, or has little loss, is the plasmon at 14.80 eV.", "Up to 8 eV, the mean ε₂ of the transitions between bands has a local peak of 30 at 2.1 eV. For light polarised across c, the ε₂ of the transitions between bands is already over 1 at 0.3 eV, the lowest energy that is looked at, so no onset is given. A clear window, in which it stays under 1 just above the plasmon, is looked for only where the plasmon lies under 5 eV.", "At 633 nm, depending on the polarisation, it reflects 58% across c and 50% along c, a contrast of 9 points by the unrounded values.", "The absorption of a small sphere of it in water has no strong, clear peak between 0.5 and 5 eV, but rises to 64 μm² per μm³ by 5 eV. The sphere's plasmon needs ε₁ near −3.5 and a small ε₂.", "From 2.28 eV to 2.73 eV, ε₁ is negative for one polarisation and positive for another, and that is the widest of several such stretches. But to count as hyperbolic it has to be larger in size than ε₂ in both, and no such range is 0.05 eV wide. Within that stretch it comes nearest at 2.57 eV, where ε is −8.0 + 30i across c and 7.7 + 28i along c."]}, "run_times": {"this_property": ["r²SCAN single point with independent-particle optics (8 atoms, 448 k-points, 112-point k-mesh for the optics, 116 bands, k·p interpolation between the k-points): 83 s on 4 vCPUs (Intel Xeon)."]}}